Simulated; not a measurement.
{"formula": "ZrO2", "space_group": "Pca2_1", "property": "point defect", "of": {"defect": "interstitial Ru"}, "method": {"name": "r²SCAN supercell at one k-point, searched from several starting structures in PBEsol, relaxed in VASP, given its energies by single points in our DFT code, corrected for its size, and set against HSE06's band edges, with VASP's changes of energy in a larger supercell of 192 atoms", "program": "VASP 6.6.1 for the supercells' structures, with our DFT code for their energies, our DFT code for the band edges and the permittivity, and pydefect 0.10.1 for the correction", "known_error": "Twenty-nine levels of Ti to Cu, nearly all in tetrahedral semiconductors, were 0.2 eV from measured ones on average, but both in gaps of over 3.5 eV were 0.8 too high; formation energies were 0.5 eV off for Schottky and Frenkel pairs, nearly all in halides, and a like calculation of neutral oxygen vacancies was 0.8 eV off; those tests had no larger supercell and no 4d or 5d guest. All those tests but the oxygen vacancies' had VASP's energies for the supercells, and not our DFT code's. The cells weren't relaxed again in our DFT code, which would usually change the energies only slightly. A capture's relaxation and emission peak are more sensitive to that."}, "notes": ["Charges from +4 to −2 were calculated, in a supercell of 96 atoms whose images lie 10.6 Å apart. There, at one mean-value k-point, away from Γ, VASP relaxed 34 defect structures with PBEsol, and then, with r²SCAN, the best at each charge that the defect held. A relaxation stops, often at its first step in the second functional, once it is predicted to gain under 4 meV more in the first or 8 meV in the second, and that gain is counted. One that runs out of steps may have up to 50 meV left. The size correction (after Kumagai and Oba) uses a static permittivity of 22 to 28 by axis.", "Where Ru has a partly filled d or f shell, its levels are less sure, since r²SCAN misplaces such a shell.", "The remaining notes are on the crystal's structure and ground state.", "The gap in r²SCAN is typically 20 to 30% too narrow, by our tests."], "values": {"host_band_gap_eV": 5.5, "stable_charges": [4, 3, 2, 0, -2], "further_charges_may_be_stable": true, "transition_levels": [{"charges": "+4/+3", "above_valence_band_eV": 1.18, "below_conduction_band_eV": 4.31}, {"charges": "+3/+2", "above_valence_band_eV": 1.92, "below_conduction_band_eV": 3.57}, {"charges": "+2/0", "above_valence_band_eV": 3.43, "below_conduction_band_eV": 2.06}, {"charges": "0/-2", "above_valence_band_eV": 4.45, "below_conduction_band_eV": 1.04}], "formation_energy_with_fermi_level_at_valence_band_top_eV": {"+4": -4.53, "+3": -3.35, "+2": -1.43, "+1": 2.06, "0": 5.44, "-1": 10.0, "-2": 14.34}, "formation_energy_with_fermi_level_in_mid_gap_eV": 4.07, "growth_for_these_energies": {"favours_the_defect": "most", "chemical_potentials_from_elements_at_0_K_eV": {"Ru": 0.0}, "in_equilibrium_with": ["elemental Ru"]}, "unpaired_electrons": {"+4": 2, "+3": 1, "+2": 0, "0": 0, "-2": 0}, "capture_of_a_carrier": {"charge_before": 0, "captures": "hole", "zero_phonon_line_eV": 3.38, "relaxation_energy_eV": 0.94, "mean_phonon_energy_meV": 60, "huang_rhys_factor": null, "classical_barrier_to_nonradiative_capture_eV": null, "emission_peak_if_radiative_eV": 2.44, "emission_width_at_300_K_eV": 0.62}}, "structure": {"cell": {"a": 5.287, "b": 5.073, "c": 5.098}, "sites": [["Zr", "4a", 0.0306, 0.2336, 0], ["O", "4a", 0.1342, 0.4323, 0.3582], ["O", "4a", 0.2294, 0.9637, 0.7512]], "relaxed_in": "r²SCAN", "starting_structure": "a calculated one from the Materials Project"}, "ground_state": {"method": "r²SCAN", "program": "our DFT code", "energy_above_hull_meV_per_atom": 17, "magnetic_order": "none"}, "notes_on_the_results": {"notes": ["Aligned by the mean electrostatic potential, HSE06's valence-band top lies 0.73 eV below r²SCAN's, and its conduction-band bottom 0.38 eV above r²SCAN's, whose gap is 4.39 eV with the supercell's settings. Unless it is said below, a deep level stays put while those edges move, so its depth changes by that edge's shift.", "The formation energies and levels are from single points in our DFT code with r²SCAN, at the same k-point, on the structures that VASP relaxed: the perfect cell's and the defect's at charges of +4, +3, +2, +1, 0, −1 and −2. The elements' energies are our DFT code's too, as the chemical potentials are. The structures, the spins, the orbitals that decide which states count, the changes in the larger supercell and the relaxation that follows a capture are VASP's. So are r²SCAN's own gap and band edges above, and the energy by which the perfect crystal traps a carrier, which therefore compares only roughly with the energies here.", "With r²SCAN, VASP also relaxed the states that are stable or nearly so in a larger supercell, of 192 atoms whose images lie 14.4 Å apart, and corrected them likewise. That changed their energies by +0.50 eV at +4, +0.21 eV at +3, +0.12 eV at +2, −0.02 eV at +1, −0.03 eV at 0, −0.03 eV at −1 and −0.04 eV at −2. The results include those changes, while the structures, the relaxation that follows a capture and any other state's energy are the first cell's. Counting from the valence-band top, the first cell alone gave (+4/+3) at 1.48 eV; (+3/+2) at 2.01 eV; (+2/0) at 3.51 eV; (0/−2) at 4.45 eV. A still larger cell might move (+4/+3) and the formation energy by up to as much again, either way.", "The level (+2/0) takes more than one electron at once, but there the charge +1 lies 0.06 eV higher, so near that a negative U isn't shown. The level (0/−2) takes more than one electron at once (negative U), and there the charge −1 lies 0.11 eV higher.", "At a charge of +2, it has 6 O at 2.02 to 2.14 Å. At a charge of +3, with one unpaired electron and 73% of the atoms' spin on one Ru, it has 6 O at 1.96 to 2.11 Å. At a charge of +4, with two unpaired electrons and 71% of the atoms' spin on one Ru, it has 6 O at 1.91 to 2.03 Å, and one O atom has moved 0.8 Å towards it. At a charge of 0, it has 5 O at 2.03 to 2.25 Å. At a charge of −2, it has 4 O at 2.01 to 2.24 Å.", "At a charge of 0 the defect can capture a hole from the valence-band top, which frees 3.38 eV. The atoms then move, by 2.4 amu^½ Å in mass-weighted distance, and give 0.94 eV to phonons, so the emission peaks at 2.44 eV. Of that relaxation, 0.29 eV is the correction for the cell's size, mostly for the ions' polarisation beyond it. The motion and its forces are only those within the cell. By the forces that set off that motion, the phonons' mean energy is 60 meV. That makes the band 0.56 eV wide at half its height in the cold, and 0.62 eV at 300 K. The classical barrier to capture and the Huang–Rhys factor are too sensitive to the small forces that were left on the initial structure to be given. Any error in HSE06's gap passes into these energies. This capture is at the level (+1/0), 3.38 eV above the valence-band top and 2.12 eV below the conduction-band bottom. That isn't among the levels above, since the state at a charge of +1 misses being stable by 0.06 eV where it comes nearest. In that state, with one unpaired electron and 66% of the atoms' spin on one Ru, it has 5 O at 2.02 to 2.18 Å. Stiff modes rule the phonons' mean energy, so a Huang–Rhys factor made from it would be a lower bound. This isn't the light of a transition within Ru's own d or f shells, which wasn't calculated. The hole is taken from its band's edge, though by this method it first traps itself in this crystal, by 0.52 eV, which would lower the zero-phonon line by as much. In our tests in GaN, this method's emission peaks were 0.15 to 0.9 eV too low.", "With the Fermi level less than 1.13 eV above the valence-band top its energy is below zero, so it would form until it had pushed the Fermi level back.", "The size correction reaches 1.7 eV in the first supercell, so the energy at a charge of +4 is less sure. No charge more positive than +4 was calculated, though it may reach one, so a level may be missing, and the formation energy too high. Each charge's spin was chosen at a k-point that splits degenerate levels, and in PBEsol unless another came close there, so a higher one may be the true one. Only its likeliest places were calculated, so a lower one may have been missed. Only the nearest neighbours are listed, so longer bonds may be left out. HSE06 often makes so wide a gap too narrow, by a few tenths of an eV or, in the widest, by over 2 eV, so levels may lie further from one edge or both than is given, and one just inside the true gap may be missed. The edges' error also passes into the formation energies of charged states, and of those with a shallow or localised carrier.", "The functionals r²SCAN and HSE06 agree that this defect can turn positive (a donor level) or negative (an acceptor level), and that it is stable at a charge of +4, +3, +2, 0 and −2. A level counts here however deep it is, and needn't dope the crystal. Further charges may be stable in each. Of the levels that can be compared, (+2/0) differs most: r²SCAN and HSE06 put it 62% and 66% of the way up their gaps, and differ by 4% of the gap. These results aren't independent: the hybrid starts from r²SCAN's structures and spins and tries no other charge, and r²SCAN takes HSE06's band edges. The defect wasn't calculated in DD-RSH-CAM. The programs differ too, since r²SCAN's energies are our DFT code's and a hybrid's are VASP's, which can account for part of any disagreement. In r²SCAN, the two programs put this defect's levels up to 0.05 eV apart, or 0.8% of the gap.", "The remaining notes are on the crystal's structure and ground state.", "The crystal lies 17 meV per atom above another structure of this formula, a measured one (COD 2300296) in space group P2_1/c."]}, "run_times": {"this_property": ["Our DFT code, r²SCAN single point, 9 runs: from 4 s (12 atoms, 72 k-points) to 2.3 min (97 atoms, 1 k-point, spin-polarised, charged cell) on 4 vCPUs, summing to 13 min.", "Our DFT code, HSE06 single point with band energies (12 atoms, 36 k-points, bands at 8 k-points): 55 s on 16 vCPUs (Intel Xeon).", "Our DFT code, r²SCAN single point with band energies (12 atoms, 128 k-points, bands at 4 k-points): 6 s on 4 vCPUs (AMD EPYC).", "Our DFT code, r²SCAN DFPT Γ-point phonons, permittivity and Born charges with their ground state (12 atoms, 72 k-points, further k-points of its own for the field's response): 13 s on 16 vCPUs (AMD EPYC).", "pydefect, finite-size charge corrections, 42 runs: 2 to 3 s each on 4 vCPUs (AMD EPYC), summing to 91 s.", "Its runs, timed or not, include those on the perfect crystal, and any on an element, but not those behind its hull of competing phases."]}}